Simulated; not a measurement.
{"formula": "SrB2S4", "space_group": "R-3", "property": "surface energy and band edges", "of": {"face": "(0 0 0 1)", "termination": "half a plane of Sr, with 3 S at 1.77 Å beneath it as cut"}, "method": {"name": "r²SCAN on a slab", "program": "dft"}, "notes": ["The cut leaves half of one plane on each side, and a face that ends in a whole plane can have very different values.", "The cut breaks 4.6 Sr–S (3.04 Å) bonds per nm², for the two new faces together.", "The slab is bare and stoichiometric. A learned potential (PET-OMat) chose its cut and starting positions, from which r²SCAN relaxed it.", "The remaining notes are on the crystal's structure and ground state.", "A real form can lie above another if it is made at high pressure or temperature. DFT can also misrank two forms, as r²SCAN puts rutile above anatase, and hcp Co above bcc.", "The gap in r²SCAN is typically 20 to 30% too narrow, by our tests."], "caution": "Some of these results are doubtful; see the notes after them.", "values": {"surface_energy_J_per_m2": null, "ionisation_energy_eV": null, "electron_affinity_eV": null}, "structure": {"cell": {"a": 8.687, "c": 21.778}, "sites": [["Sr", "3a", 0, 0, 0], ["Sr", "6c", 0, 0, 0.1937], ["B", "18f", 0.0333, 0.2159, 0.5816], ["S", "18f", 0.0353, 0.2305, 0.4146], ["S", "18f", 0.0437, 0.28, 0.9072]], "relaxed_in": "r²SCAN", "starting_structure": "a measured one from the Crystallography Open Database", "slab": {"atoms": 84, "thickness_A": 14.5, "surface_cell": {"a": 8.69, "b": 15.05, "gamma": 90.0}}}, "ground_state": {"method": "r²SCAN", "program": "dft", "energy_above_hull_meV_per_atom": 13, "magnetic_order": "none"}, "notes_on_the_results": {"notes": ["More than 3.5 Å below the face, neighbouring atoms move 2.2 Å against each other as the slab relaxes, so it may no longer be a piece of this crystal. So its figures are unreliable, and none is given as a value.", "The remaining notes are on the crystal's structure and ground state.", "The crystal lies 13 meV per atom above another structure of this formula, a measured one (COD 4027828) in space group P2_1/c."], "on_the_method": {"known_error": "None applies, since it gives no value."}}, "run_times": {"this_property": ["The learned potential PET-OMat, first guess at the structure, which DFT may not use (21 atoms): 12 s on 4 vCPUs (AMD EPYC).", "The learned potential PET-OMat, screening and relaxations of candidate slabs, 4 runs: from 82 s (at most 128 atoms, 1 face) to 9.1 min (at most 128 atoms, 13 faces) on 16 vCPUs (AMD EPYC), summing to 18 min.", "r²SCAN relaxation in a fixed cell, 7 runs (4 k-points, cell with vacuum): from 19 s (42 atoms, 7 steps) to 2.4 min (84 atoms, 18 steps) on 16 vCPUs (AMD EPYC), summing to 6.0 min.", "r²SCAN single point, 10 runs: from 11 s (42 atoms, 4 k-points, cell with vacuum) to 57 s (105 atoms, 6 k-points, cell with vacuum) on 16 vCPUs (AMD EPYC), summing to 4.1 min.", "r²SCAN single point, 4 runs: from 16 s (21 atoms, 36 k-points) to 19 s (21 atoms, 42 k-points) on 4 vCPUs (AMD EPYC), summing to 70 s.", "r²SCAN single point with band energies, 3 runs (cell with vacuum): from 26 s (63 atoms, 9 k-points, bands at 8 k-points) to 2.2 min (105 atoms, 6 k-points, bands at 17 k-points) on 16 vCPUs (AMD EPYC), summing to 3.6 min.", "r²SCAN single point with band energies (21 atoms, 16 k-points, bands at 1 k-point): 8 s on 4 vCPUs (AMD EPYC).", "HSE06 single point, 4 runs: from 12 s (21 atoms, 16 k-points) to 79 s (63 atoms, 2 k-points, cell with vacuum) on 16 vCPUs (AMD EPYC), summing to 3.2 min.", "Together these used 9.3 vCPU-hours.", "These runs were for 4 cuts of its faces together."]}}